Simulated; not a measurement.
{"formula": "PbBi6PtI12", "space_group": "R-3", "property": "refractive index and optical absorption", "method": {"name": "r²SCAN with spin–orbit coupling, by independent particles, with the shift that would give HSE06's gap without the coupling, and without excitons, local fields or phonons", "program": "dft", "known_error": "In our tests it missed 15 measured gaps of compounds of Tl, Pb or Bi by 0.4 eV on average, mostly too low, and eight refractive indices were 4% too high."}, "notes": ["Each transition is smeared by 0.1 eV, which limits how well an onset is placed.", "Local fields would lower the index and the absorption most for light polarised perpendicular to its chains.", "In our tests on five halides of Tl or Pb, HSE06's gap with the coupling was 0.4 to 1.0 eV narrower than the measured one.", "The remaining notes are on the crystal's structure and ground state.", "The ground state's band edges weren't searched for again with spin–orbit coupling, so its gap with that may be too wide. The ground state's two gaps alone don't show whether spin–orbit coupling has inverted the bands.", "Without spin–orbit coupling, the gap in r²SCAN+rVV10 of a compound of Pb, Bi or Po can be far wider than the real one, as it is in PbTe and Bi₂Te₃.", "With spin–orbit coupling a gap in r²SCAN+rVV10 is usually too narrow, unless the bands are inverted, so it needn't be nearer the real one than the gap without."], "values": {"refractive_index_at_long_wavelengths": 3.04, "electronic_permittivity": 9.24, "refractive_index_at_589_nm": 3.56, "refractive_index_at_589_nm_by_polarisation": {"across c": 3.36, "along c": 3.94}, "birefringence_at_long_wavelengths": 0.065, "birefringence_at_589_nm": 0.582, "abbe_number": null, "onset_of_direct_absorption_at_1_per_μm_eV": 1.32, "onset_above_band_gap_eV": 0.3, "onset_of_direct_absorption_at_10_per_μm_eV": 1.73, "direct_absorption_at_589_nm_per_μm": 24, "efficiency_of_an_ideal_solar_cell_0.5_μm_thick_by_direct_absorption_percent": 24.6}, "structure": {"cell": {"a": 15.948, "c": 11.006}, "sites": [["Pb", "3a", 0, 0, 0], ["Bi", "18f", 0.0544, 0.1603, 0.3595], ["Pt", "3b", 0, 0, 0.5], ["I", "18f", 0.0318, 0.6028, 0.1725], ["I", "18f", 0.0616, 0.1866, 0.8299]], "relaxed_in": "r²SCAN+rVV10", "starting_structure": "a calculated one from the Open Quantum Materials Database"}, "ground_state": {"method": "r²SCAN+rVV10", "program": "dft", "energy_above_hull_meV_per_atom": 0, "magnetic_order": "none"}, "notes_on_the_results": {"notes": ["Every transition is moved up by 0.31 eV, which without the coupling would make the least direct gap 1.84 eV, as in HSE06. The coupling narrows r²SCAN's least direct gap by 0.69 eV, to 0.84 eV, which the shift makes 1.15 eV. It narrows r²SCAN's band gap by 0.69 eV, and the same change turns the 1.71 eV in HSE06 into 1.02 eV.", "Some polarisation reaches 1 per μm at 1.30 eV, and at 1.43 eV all of them do, a spread of 0.13 eV. By axis, it is first reached at 1.30 eV across c and 1.43 eV along c.", "Up to 8 eV, the mean ε₂, smoothed by 0.1 eV, has peaks of 8.9 at 2.4 eV and 11 at 3.7 eV.", "Light of 589 nm lies above the direct gap, so the index there is the real part of a complex one, which we haven't tested and which can change fast with the wavelength. The mean index doesn't rise from 656 nm to 486, where it is 3.69 and 2.98, so it has no Abbe number.", "Sunlight (AM1.5G) offers 47.1 mA/cm² above the band gap of 1.02 eV, of which a film 500 nm thick on a mirror, with no reflection at its front, absorbs 36.9 by direct transitions. With only the radiative loss of a perfect absorber with that gap, a film's efficiency would be 24.6%.", "Without the coupling, by the same functional and shift, absorption would reach 1 per μm at 2.06 eV, which is 0.35 eV above its band gap of 1.71 eV; the spread between polarisations would be 0.10 eV; at 589 nm the absorption would be 1.1 per μm and the index 3.70; a film's efficiency would be 19.0%."]}, "run_times": {"this_property": ["r²SCAN single point (20 atoms, 3×3×3 k-mesh): 23 s on 4 vCPUs (AMD EPYC).", "r²SCAN single point (20 atoms, 4×4×4 k-mesh): 14 s on 16 vCPUs (AMD EPYC).", "r²SCAN single point with band energies, 4 runs (20 atoms, 3×3×3 k-mesh): from 12 s (bands at 19 k-points) to 19 s (bands at 26 k-points) on 16 vCPUs (AMD EPYC), summing to 64 s.", "HSE06 single point with band energies (20 atoms, 3×3×3 k-mesh, bands at 3 k-points): 66 s on 32 vCPUs (AMD EPYC).", "r²SCAN+SOC single point with band energies (20 atoms, 3×3×3 k-mesh, with a search for the band edges over many further k-points): 37 s on 16 vCPUs (AMD EPYC).", "r²SCAN+SOC single point with independent-particle optics (20 atoms, 3×3×3 k-mesh, 6×6×6 k-mesh for the optics, 604 bands): 7.5 min on 16 vCPUs (AMD EPYC).", "r²SCAN single point with independent-particle optics (20 atoms, 3×3×3 k-mesh, 6×6×6 k-mesh for the optics, 302 bands): 84 s on 16 vCPUs (AMD EPYC).", "r²SCAN single point with independent-particle optics (20 atoms, 3×3×3 k-mesh, 302 bands, k·p interpolation between the k-points): 2.3 min on 4 vCPUs (AMD EPYC).", "Together these used 3.7 vCPU-hours."]}}